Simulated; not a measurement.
{"formula": "Co2AgAl3", "space_group": "P4/mmm", "property": "magnetic ground state among collinear orders", "method": {"name": "r²SCAN", "program": "dft", "known_error": "On metals of V to Ni other than oxides and halides in our tests, it told rightly whether a magnet has a net moment or is an antiferromagnet in 82 of 96, made strong magnets' net moments 14% too large on average, and gave moments to 13 of 22 that have no magnetic order. Its competing phases and elements may have used any of our builds. Put on one zero, their energies agreed within 0.13 meV per atom in nine of ten, but about one magnetic run in fifty ended in another state."}, "notes": ["The moments are spins alone, and a site's is that within a sphere whose radius is about 0.4 of its atom's shortest bond.", "A label such as Al1 counts that element's sites, in the structure's order.", "r²SCAN puts the magnetic metals Cr, Fe and Co too low in energy beside many of their compounds, so one that has been made can seem unstable, most of all where that element is among its competing phases.", "Plain r²SCAN's moments in the antiferromagnetic metals that we tested were about right where the measured ones are large, but 1 to 2 μB too high where those are about 2 μB or less. Plain r²SCAN also gives moments, small or large, to many metals that have no magnetic order."], "caution": "Some of these results are doubtful; see the notes after them.", "values": {"magnetic_order": "antiferromagnetic", "kind_of_order_is_decided_in_this_method": true, "net_moment_μB_per_formula_unit": 0.0, "site_moments_μB": {"Co": [0.71, -0.71], "Al1": [0.04, -0.04]}, "list_of_orders": [{"order": "the ground state's order (spins opposed in none of the Co–Co pairs at 2.86 Å, none at 4.05 Å and all at 6.63 Å)", "energy_meV_per_magnetic_atom": -13.6}, {"order": "spins opposed in 1/5 of the Co–Co pairs at 2.86 Å, half at 4.05 Å and all at 6.63 Å", "energy_meV_per_magnetic_atom": -12.3}, {"order": "spins opposed in 1/5 of the Co–Co pairs at 2.86 Å, half at 4.05 Å and none at 6.63 Å", "energy_meV_per_magnetic_atom": -7.0}, {"order": "spins opposed in 2/5 of the Co–Co pairs at 2.86 Å, 3/4 at 4.05 Å and all at 6.63 Å", "energy_meV_per_magnetic_atom": -5.8}, {"order": "parallel spins", "energy_meV_per_magnetic_atom": 0}]}, "structure": {"cell": {"a": 2.873, "c": 9.444}, "sites": [["Co", "2g", 0, 0, 0.3483], ["Ag", "1a", 0, 0, 0], ["Al", "1d", 0.5, 0.5, 0.5], ["Al", "2h", 0.5, 0.5, 0.207]], "relaxed_in": "r²SCAN", "starting_structure": "a calculated one from the Alexandria database"}, "ground_state": {"method": "r²SCAN", "program": "dft", "energy_above_hull_meV_per_atom": 36}, "notes_on_the_results": {"notes": ["By their coarse meshes of k-points, the list's energies can be several meV off.", "Spins are parallel out to 6.42 Å, and opposed in all of the Co–Co pairs at 6.58 Å and in none at 7.03 Å. The spins form (001) layers 2.9 to 6.6 Å apart, two up and two down.", "This is the lowest state found from 14 collinear starts. The list's distances and energies, per Co, are from rougher runs with fewer k-points, on the structure relaxed from parallel spins. With the two compared states relaxed and with the full k-points, this state lies 16.1 meV per Co below parallel spins. The list leaves out further states, from +7.1 up."]}}